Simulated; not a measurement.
{"formula": "Sr3AlO4F", "space_group": "I4/mcm", "property": "large polarons", "method": {"name": "r²SCAN, by Fröhlich's model and Feynman's solution of it, from the band masses, the Born charges and the vibrations at Γ", "program": "dft", "known_error": "In our tests on six simple semiconductors and halides, the electrons' coupling lay within 20% of the value that follows from measurements in five (listed by Devreese, arXiv:cond-mat/0004497) and was half of it in CuCl (whose measured phonon we took from memory), and holes, edges of d or f bands and compounds of Pb, Bi or Po weren't tested."}, "notes": ["Masses are in electron masses, at the polar phonons' energy from each band edge, and α is the Fröhlich coupling. The model leaves out short-range forces, which can trap a carrier whatever its α.", "Here k is in the reciprocal vectors of the cell that is given.", "The remaining notes are on the crystal's structure and ground state.", "The gap in r²SCAN is typically 20 to 30% too narrow, by our tests."], "caution": "Some of these results are doubtful; see the notes after them.", "values": {"electron_frohlich_coupling": 2.85, "electron_polaron_binding_meV": 145, "electron_polaron_mass_m_e": 0.76, "hole_frohlich_coupling": 6.65, "hole_polaron_binding_meV": null, "hole_polaron_mass_m_e": null, "mean_longitudinal_polar_phonon_meV": 49}, "structure": {"cell": {"a": 6.754, "c": 11.158}, "sites": [["Sr", "4a", 0, 0, 0.25], ["Sr", "8h", 0.1678, 0.6678, 0], ["Al", "4b", 0, 0.5, 0.25], ["O", "16l", 0.1426, 0.6426, 0.3517], ["F", "4c", 0, 0, 0]], "relaxed_in": "r²SCAN", "starting_structure": "a calculated one from the Materials Project"}, "ground_state": {"method": "r²SCAN", "program": "dft", "energy_above_hull_meV_per_atom": 0, "magnetic_order": "none"}, "notes_on_the_results": {"notes": ["ε∞ is 3.19 and ε₀ is 17.1, and 1/ε∞ − 1/ε₀, as a mean over directions, is 0.255. The longitudinal polar modes that screen most lie between 35 and 99 meV.", "Electrons, at Γ: the conductivity mass is 0.42, and α uses ⟨√m⟩² = 0.42. Summed over the polar modes, α is 2.85, and with a mean phonon of 49 meV the length √(ħ/2mω) is 13.6 Å. The polaron is bound by 145 meV, and its mass is 0.76.", "Holes, at the zone-boundary point k = (0.5, 0.5, 0): the conductivity mass is 2.0, and α uses ⟨√m⟩² = 2.3. Summed over the polar modes, α is 6.65, and with a mean phonon of 49 meV the length √(ħ/2mω) is 5.8 Å. The polaron is bound by 373 meV, and its mass is 59. With the band's anisotropy, the coupling is taken to add to the polaron's mass as α = 7.91 would in a round band. By direction and band, the masses run from about 1.4 to 8.9 or more, so one mass stands for them only roughly. The polaron's binding and mass count as no value, since so strongly coupled a carrier may well trap itself and hop, which a large polaron's model doesn't describe."]}, "run_times": {"this_property": ["r²SCAN DFPT Γ-point phonons, permittivity and Born charges with their ground state (18 atoms, 32 k-points, 64-point k-mesh for the field's response in a reduced basis): 2.0 min on 16 vCPUs (AMD EPYC).", "r²SCAN single point with band energies (18 atoms, 32 k-points, bands at 49 k-points): 4 s on 16 vCPUs (AMD EPYC).", "r²SCAN single point with band energies (18 atoms, 32 k-points, bands at 42 k-points): 16 s on 4 vCPUs (AMD EPYC).", "Together these used 35 vCPU-minutes."]}}